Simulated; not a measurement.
{"material": "BiTeBr on WSeS", "family": "stacked monolayers of unlike semiconductors", "design": {"first": "WSeS", "second": "BiTeBr"}, "what": "The band offsets of one monolayer on another. The barrier for an electron is the second sheet's conduction edge less the first's, and for a hole the first's valence edge less the second's. Where a sheet's two faces are of different elements, the one named last faces the other sheet. A polar sheet's free structure may be given either way up. No sheet's stability was tested. Structures are Cartesian, in Å.", "method": "The programs are VASP 6.6.1 (our patched build r9) and our DFT code, both without spin polarisation. Each free sheet is relaxed in r²SCAN+rVV10 in VASP, within its structure type, after a rough relaxation in PBEsol. Its band edges against the vacuum are from HSE06 in VASP, plus a shift by spin–orbit coupling. Its r²SCAN edges, which are given for comparison, are also VASP's, without the coupling. For WSeS, the spin–orbit shift is from r²SCAN in VASP. The rise in the vacuum level across WSeS is from HSE06 in VASP, without the coupling. For BiTeBr, the spin–orbit shift is the difference between HSE06's bands with and without the coupling, in our DFT code. That sheet's bands are then interpolated onto a finer k-mesh, with the help of r²SCAN's bands with the coupling, also from our DFT code. The rise in the vacuum level across BiTeBr is from HSE06 in VASP, plus what the coupling adds to it in our DFT code's HSE06. A slightly strained common cell gives the spacing, the binding and the dipole that joining makes, which is added to the offsets. The stack is relaxed in r²SCAN+rVV10 in VASP, with no dipole correction. Its binding and dipole are from single points in r²SCAN+rVV10 in our DFT code, with a dipole correction and without spin–orbit coupling. The common cell stands for a twisted or incommensurate stack, on which the spacing and binding depend. The sheets' mixing of states and screening of each other are left out, as are excitons, and an alloy is one ordered cell. The check against measurements used only VASP, with spin–orbit shifts from r²SCAN, so the steps in our DFT code are untested against measurement.", "check_against_measurements": {"summary": "No barrier for electrons was scored against a measurement in this family. Five between dichalcogenides of Mo, W or Pt were missed by 0.07 eV on average (Baranowski 2017, Li 2021, Catanzaro 2023, Zhao 2024, Zhang 2025). The one that was found for another sheet, from MoS₂ into BN, is converted from two measurements for holes that disagree (Xing 2020, Huberich 2026), and the calculation is 1.3 eV under their mean. The barrier for holes failed its check, mostly through doubtful measurements that it missed by up to 2.8 eV, as from WSe₂ into SnS₂ (Zribi 2019). It was 0.4 to 0.5 eV too small into BN from three dichalcogenides (Ulstrup 2019, Sushko 2020, Magorrian 2022), and 0.4 too large from MoSe₂ into PbI₂ (Xiao 2020). From WS₂ into GaS it is 0.97 eV, against 0.58 for stoichiometric GaS and 0.92 for a sulphur-poor film (Lu 2021). The least change below is a guess from those misses. No binding energy was checked.", "properties": {"barrier for electrons": {"bar": "unchecked", "least_change_taken_as_resolved": "0.6 eV"}}, "failed": {"barrier for holes": "an error in a change of 1.12 eV, against a bar of 0.35 and 1.07 for predicting no change, mostly through three doubtful measurements among nine"}}, "first": {"name": "WSeS", "formula": "WSeS", "structure_type": "trigonal prisms, like MoS₂", "edges_against_the_facing_vacuum_eV": {"r2SCAN": {"valence": -5.966, "conduction": -4.127}, "HSE06": {"valence": -6.168, "conduction": -3.981}, "HSE06_with_spin_orbit_shift": {"valence": -5.938, "conduction": -4.034}}, "edges_in_this_cell's_zone": ["K", "K"], "gap_eV": 1.904, "least_direct_gap_eV": 1.904, "vacuum_rise_from_far_to_facing_side_eV": 0.709, "before_relaxing": {"symbols": ["S", "W", "Se"], "cell": [[3.1702, 0.0, 0.0], [-1.5851, 2.745474, 0.0], [0.0, 0.0, 17.387262]], "positions": [[0.0, 1.830316, 7.0], [0.0, 0.0, 8.583144], [0.0, 1.830316, 10.387262]]}, "relaxed": {"symbols": ["S", "W", "Se"], "cell": [[3.237731, 0.0, 0.0], [-1.618866, 2.803957, 0.0], [0.0, 0.0, 17.230382]], "positions": [[-0.0, 1.869305, 7.0], [-0.0, 0.0, 8.529773], [-0.0, 1.869305, 10.230382]]}}, "second": {"name": "BiTeBr", "formula": "BiTeBr", "structure_type": "octahedra, like CdI₂", "edges_against_the_facing_vacuum_eV": {"r2SCAN": {"valence": -6.791, "conduction": -4.794}, "HSE06": {"valence": -7.059, "conduction": -4.787}, "HSE06_with_spin_orbit_shift": {"valence": -6.918, "conduction": -5.692}}, "edges_in_this_cell's_zone": ["0.24 Å⁻¹ from Γ", "Γ"], "gap_eV": 1.226, "least_direct_gap_eV": 1.325, "vacuum_rise_from_far_to_facing_side_eV": 1.069, "before_relaxing": {"symbols": ["Br", "Bi", "Te"], "cell": [[4.0326, 0.0, 0.0], [-2.0163, 3.492334, 0.0], [0.0, 0.0, 17.483081]], "positions": [[0.0, 2.328223, 7.0], [0.0, 0.0, 8.591157], [2.0163, 1.164111, 10.483081]]}, "relaxed": {"symbols": ["Br", "Bi", "Te"], "cell": [[4.280194, 0.0, 0.0], [-2.140097, 3.706757, 0.0], [0.0, 0.0, 17.579722]], "positions": [[-0.0, 2.471171, 7.0], [-0.0, 0.0, 8.828595], [2.140097, 1.235586, 10.579722]]}}, "alignment": "type II, with electrons in BiTeBr and holes in WSeS, 0.25 eV apart", "barriers_from_first_into_second_eV": {"electron": -1.653, "hole": 0.975}, "stack": {"principal_strains": [[-0.0003, -0.0003], [0.0003, 0.0003]], "spacing_A": 3.389, "rigid_binding_meV_per_A2": 12.37, "rise_of_second_sheet_by_the_dipole_eV": 0.005, "before_relaxing": {"symbols": ["S", "W", "Se", "S", "W", "Se", "S", "W", "Se", "S", "W", "Se", "S", "W", "Se", "S", "W", "Se", "S", "W", "Se", "Br", "Bi", "Te", "Br", "Bi", "Te", "Br", "Bi", "Te", "Br", "Bi", "Te"], "cell": [[8.56331, 0.0, 0.0], [-4.281655, 7.416044, 0.0], [0.0, 0.0, 24.185104]], "positions": [[3.669989, 0.70629, 10.230382], [5.504985, 1.059435, 8.700609], [3.669989, 0.70629, 7.0], [3.058325, 3.884595, 10.230382], [4.89332, 4.23774, 8.700609], [3.058325, 3.884595, 7.0], [0.611665, 1.765725, 10.230382], [2.44666, 2.11887, 8.700609], [0.611665, 1.765725, 7.0], [2.44666, 7.062899, 10.230382], [0.0, 0.0, 8.700609], [2.44666, 7.062899, 7.0], [-0.0, 4.94403, 10.230382], [1.834995, 5.297174, 8.700609], [-0.0, 4.94403, 7.0], [6.116649, 2.82516, 10.230382], [-0.611665, 3.178305, 8.700609], [6.116649, 2.82516, 7.0], [-3.058325, 6.003465, 10.230382], [-1.22333, 6.356609, 8.700609], [-3.058325, 6.003465, 7.0], [0.31, 2.642015, 13.605382], [-1.830827, 3.878022, 15.433977], [6.732483, 1.406007, 17.185104], [4.591655, 2.642015, 13.605382], [2.450828, 3.878022, 15.433977], [2.450828, 1.406007, 17.185104], [-1.830828, 6.350037, 13.605382], [0.31, 0.17, 15.433977], [4.591655, 5.114029, 17.185104], [2.450827, 6.350037, 13.605382], [4.591655, 0.17, 15.433977], [0.31, 5.114029, 17.185104]]}, "relaxed": {"symbols": ["S", "W", "Se", "S", "W", "Se", "S", "W", "Se", "S", "W", "Se", "S", "W", "Se", "S", "W", "Se", "S", "W", "Se", "Br", "Bi", "Te", "Br", "Bi", "Te", "Br", "Bi", "Te", "Br", "Bi", "Te"], "cell": [[8.56331, 0.0, 0.0], [-4.281655, 7.416044, 0.0], [0.0, 0.0, 24.200726]], "positions": [[3.670519, 0.706625, 10.239292], [5.504047, 1.061071, 8.702598], [3.669434, 0.705579, 7.003457], [3.057318, 3.884914, 10.239396], [4.892906, 4.237176, 8.705243], [3.057981, 3.884905, 7.00359], [0.612933, 1.758972, 10.226584], [2.447548, 2.118775, 8.704749], [0.612284, 1.766906, 7.00054], [2.448473, 7.068399, 10.223372], [0.000237, -0.000858, 8.697268], [2.445132, 7.062526, 7.0], [0.000446, 4.944259, 10.238406], [1.835265, 5.297203, 8.70503], [-0.000171, 4.944378, 7.005302], [6.119764, 2.825065, 10.235845], [-0.611013, 3.177823, 8.704717], [6.117294, 2.825726, 7.002831], [-3.06443, 6.003177, 10.232238], [-1.224314, 6.35699, 8.707003], [-3.057144, 6.002086, 7.001504], [0.306718, 2.648673, 13.62496], [-1.82888, 3.877704, 15.449491], [6.733699, 1.406561, 17.200291], [4.588873, 2.641514, 13.617393], [2.450872, 3.879684, 15.449174], [2.451134, 1.404895, 17.200439], [-1.825819, 6.351549, 13.620152], [0.310297, 0.169481, 15.452486], [4.591592, 5.11488, 17.200428], [2.450608, 6.342496, 13.628512], [4.589652, 0.169222, 15.449829], [0.309912, 5.114326, 17.200726]]}}, "run_times": ["HSE06 bands of a free sheet in our DFT code, on 12×12 k-points (3 atoms): 24 s on 16 vCPUs (Intel Xeon).", "HSE06 bands of a free sheet with spin–orbit coupling in our DFT code, on 12×12 k-points (3 atoms): 322 s on 16 vCPUs (AMD EPYC).", "r²SCAN bands of a free sheet with spin–orbit coupling in our DFT code, on 24×24 k-points (3 atoms): 55 s on 16 vCPUs (Intel Xeon).", "single point in r²SCAN+rVV10, in our DFT code, 3 runs (12 to 33 atoms): 20 to 86 s each on 8 vCPUs (AMD EPYC, Intel Xeon)."]}